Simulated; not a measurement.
{"formula": "SrAgBiSe3", "space_group": "P2_1/m", "property": "surface energy and band edges", "of": {"face": "(1 0 0)", "termination": "Ag, with Se at 0.08 Å beneath it as cut"}, "method": {"name": "r²SCAN+rVV10 on a slab, with HSE06 for the band edges that are marked so", "program": "dft", "known_error": "In our tests on ten faces, ionisation energies were on average 0.4 eV off in HSE06 and 0.8 in r²SCAN, and up to 1.1 and 1.7 too low (MgO), and seven faces' affinities 0.3 and 0.4 eV off on average, and up to 0.9 and 1.2; the surface energy is untested."}, "notes": ["The slab is bare and stoichiometric. A learned potential (PET-OMat) chose its cut and starting positions, from which r²SCAN+rVV10 relaxed it, with its middle held. A reconstruction may have been missed.", "The remaining notes are on the crystal's structure and ground state.", "r²SCAN+rVV10 puts Cu's and Ag's filled d levels too high, so such a compound's gap is typically 0.6 to 1.1 eV too narrow, and can close.", "With spin–orbit coupling a gap in r²SCAN+rVV10 is usually too narrow, so it needn't be nearer the real one than the gap without."], "structure": {"cell": {"a": 8.529, "b": 4.209, "c": 9.273, "beta": 103.56}, "sites": [["Ag", "2e", 0.0853, 0.25, 0.0844], ["Sr", "2e", 0.1922, 0.25, 0.746], ["Bi", "2e", 0.6749, 0.25, 0.6599], ["Se", "2e", 0.0954, 0.25, 0.3795], ["Se", "2e", 0.5682, 0.25, 0.34], ["Se", "2e", 0.7475, 0.25, 0.9915]], "relaxed_in": "r²SCAN+rVV10", "starting_structure": "a calculated one from the Alexandria database", "slab": {"atoms": 36, "thickness_A": 24.9, "surface_cell": {"a": 4.21, "b": 9.27, "gamma": 90.0}}}, "values": {"surface_energy_J_per_m2": 0.57, "ionisation_energy_eV": 5.13, "electron_affinity_eV": 3.94, "ionisation_energy_hse06_eV": 5.43, "electron_affinity_hse06_eV": 3.84, "gap_at_face_eV": 1.19, "tensile_surface_stress_averaged_over_directions_N_per_m": 0.5, "outer_atoms_move_out_from_slab_middle_A": {"Ag": -0.05}}, "ground_state": {"method": "r²SCAN+rVV10", "program": "dft", "energy_above_hull_meV_per_atom": 31, "magnetic_order": "none"}, "notes_on_the_results": {"notes": ["The cut breaks 10.2 Sr–Se (3.23 Å) and 5.1 Ag–Se (2.81 Å) bonds per nm², besides 5.1 Ag–Ag (2.82 Å) contacts, for the two new faces together.", "The values leave out spin–orbit coupling, which takes the crystal's gap from 1.19 to 0.60 eV, and can move both band edges."]}, "run_times": {"this_property": ["The learned potential PET-OMat, first guess at the structure, which DFT may not use (12 atoms): 11 s on 4 vCPUs (AMD EPYC).", "The learned potential PET-OMat, screening and relaxations of candidate slabs, 3 runs (at most 128 atoms): from 42 s (1 face) to 6.1 min (14 faces) on 16 vCPUs, summing to 7.7 min.", "r²SCAN+rVV10 relaxation in a fixed cell, 6 runs (8 k-points, cell with vacuum): from 24 s (24 atoms, 4 steps) to 64 s (36 atoms, 8 steps) on 16 vCPUs (Intel Xeon), summing to 4.1 min.", "r²SCAN+rVV10 single point, 6 runs (cell with vacuum): from 12 s (24 atoms, 10 k-points) to 33 s (36 atoms, 10 k-points) on 16 vCPUs (Intel Xeon), summing to 2.2 min.", "r²SCAN+rVV10 single point, 6 runs: from 12 s (12 atoms, 45 k-points) to 23 s (24 atoms, 6 k-points, cell with vacuum) on 4 vCPUs (Intel Xeon), summing to 93 s.", "r²SCAN+rVV10 single point with band energies, 3 runs (36 atoms, cell with vacuum): from 74 s (15 k-points, bands at 21 k-points) to 75 s (15 k-points, bands at 26 k-points) on 16 vCPUs (Intel Xeon), summing to 3.7 min.", "r²SCAN+rVV10 single point with band energies, 2 runs (12 atoms, bands at 1 k-point): 12 s (30 k-points) and 15 s (48 k-points) on 4 vCPUs (Intel Xeon).", "HSE06 single point with band energies (12 atoms, 48 k-points, bands at 2 k-points): 33 s on 16 vCPUs (AMD EPYC).", "HSE06 single point, 3 runs (24 atoms, 6 k-points, cell with vacuum): 72 s to 1.8 min each on 16 vCPUs (Intel Xeon), summing to 4.5 min.", "Together these used 6.2 vCPU-hours.", "These runs were for 3 cuts of its faces together."]}}